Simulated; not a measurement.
{"formula": "C9H7I2Mo", "space_group": "P-1", "property": "band gap under pressure", "method": {"name": "r²SCAN+rVV10, from cells of slightly less and more volume with the shape and atoms relaxed, at 0 K", "program": "dft", "known_error": "In our tests of r²SCAN on nine mostly stiff crystals without moments, the gap's dE/d ln V was on average 1.0 eV from the measured one and its dE/dP 7 meV per GPa, though a soft crystal's error per GPa can be many times that."}, "notes": ["Its molecules, chains or layers are only weakly bound to one another, so the modulus, and any slope per GPa, is rough.", "The slopes leave out spin–orbit coupling, which can change them."], "caution": "Some of these results are doubtful; see the notes after them.", "values": {"gap_slope_with_pressure_meV_per_GPa": -62.3, "gap_slope_with_log_volume_eV": 0.66, "least_direct_gap_slope_with_log_volume_eV": 0.19, "hydrostatic_bulk_modulus_GPa": 10.5}, "structure": {"cell": {"a": 7.962, "b": 8.438, "c": 8.625, "alpha": 102.43, "beta": 117.06, "gamma": 92.43}, "sites": [["Mo", "2i", 0.0374, 0.3956, 0.3797], ["C", "2i", 0.0107, 0.8776, 0.8144], ["C", "2i", 0.0544, 0.7635, 0.9239], ["C", "2i", 0.1093, 0.3631, 0.1548], ["C", "2i", 0.1469, 0.0168, 0.8625], ["C", "2i", 0.1785, 0.18, 0.334], ["C", "2i", 0.2362, 0.7887, 0.0775], ["C", "2i", 0.2578, 0.3226, 0.3084], ["C", "2i", 0.3172, 0.0421, 0.0176], ["C", "2i", 0.3624, 0.9275, 0.1234], ["H", "2i", 0.113, 0.1044, 0.7813], ["H", "2i", 0.1263, 0.458, 0.0948], ["H", "2i", 0.254, 0.1159, 0.4348], ["H", "2i", 0.273, 0.7021, 0.1595], ["H", "2i", 0.4053, 0.3813, 0.3824], ["H", "2i", 0.4205, 0.1516, 0.0613], ["H", "2i", 0.5009, 0.9507, 0.2426], ["I", "2i", 0.1901, 0.7344, 0.4902], ["I", "2i", 0.2914, 0.4493, 0.7525]], "relaxed_in": "r²SCAN+rVV10", "starting_structure": "a measured one from the Crystallography Open Database"}, "ground_state": {"method": "r²SCAN+rVV10", "program": "dft", "energy_above_hull_meV_per_atom": 178, "band_gap_eV": 1.13, "band_gap_with_spin_orbit_eV": 1.12, "magnetic_order": "none"}, "notes_on_the_results": {"notes": ["With 2% less and more volume (steps of 0.02 in ln V), and the shape and atoms relaxed, the pressure changes by +0.23 and −0.19 GPa, which is a bulk modulus of 10.5 GPa. Each 1% of volume changes a by 0.38%, b by 0.30% and c by 0.36%, and the angles too.", "The r²SCAN+rVV10 gap changes by −13 meV when squeezed and by +13 meV when stretched, so dE/d ln V is 0.66 eV and dE/dP is −62.3 meV per GPa.", "The least direct gap changes by −4 meV when squeezed and by +4 meV when stretched, so its dE/d ln V is 0.19 eV and its dE/dP is −18.3 meV per GPa.", "A slope of under 1 eV in the volume is within the method's error, so even its sign is unsure.", "The remaining notes are on the crystal's structure and ground state.", "In our tests on crystals of molecules, so narrow a gap in r²SCAN+rVV10 was typically 25 to 40% narrower than HSE06's."]}, "run_times": {"this_property": ["r²SCAN+rVV10 relaxation in a fixed cell, 9 runs (38 atoms, 100 k-points): from 31 s (1 step) to 3.1 min (8 steps) on 16 vCPUs (Intel Xeon), summing to 19 min.", "r²SCAN+rVV10 single point with band energies, 3 runs (38 atoms, 3×3×3 k-mesh, bands at 53 k-points): 23 to 28 s each on 16 vCPUs (Intel Xeon), summing to 75 s.", "Together these used 5.3 vCPU-hours."]}}